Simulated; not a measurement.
{"formula": "Ca3AgO4", "space_group": "Pm-3m", "property": "lattice thermal conductivity", "of": {"temperature_K": 300}, "method": {"name": "harmonic phonons by finite displacements in r²SCAN", "program": "Our DFT code for the forces and phonopy 4.13 for the interpolation, with our own scripts for the force constants and sums", "known_error": "In our tests of r²SCAN, 11 of 136 crystals with a measured structure had an imaginary mode, and in 7 crystals whose lowest mode was at 20i to 73i cm⁻¹, VASP's lay within 9 cm⁻¹ of it."}, "notes": ["The electrons are smeared by 0.15 eV, which weakens any anomaly that comes from the Fermi surface.", "In a metal an imaginary mode can depend on the functional: in our test on a compound without moments, one of about 70i cm⁻¹ in r²SCAN was a real 75 in PBEsol.", "The k-points can move a metal's low modes far: in our tests a denser mesh raised one by half in one metal, and made a large imaginary one real in another."], "caution": "Some of these results are doubtful; see the notes after them.", "values": {"conductivity_W_per_m_K": null}, "structure": {"cell": {"a": 4.745}, "sites": [["Ag", "1a", 0, 0, 0], ["Ca", "3c", 0, 0.5, 0.5], ["O", "1b", 0.5, 0.5, 0.5], ["O", "3d", 0.5, 0, 0]], "relaxed_in": "r²SCAN", "starting_structure": "a calculated one from the Open Quantum Materials Database"}, "ground_state": {"method": "r²SCAN", "program": "our DFT code", "energy_above_hull_meV_per_atom": 8, "magnetic_order": "none"}, "notes_on_the_results": {"notes": ["No conductivity was calculated, since the Boltzmann equation needs every phonon to be real.", "The imaginary modes weren't calculated again with more k-points, although too few can make one where the bands are steep.", "There are imaginary modes at 3 of the 5 wavevectors that were calculated. The lowest calculated mode is 282i cm⁻¹ at R. It has 100% of its kinetic energy on O. O moves furthest. So the crystal, as calculated, would distort at 0 K.", "The remaining notes are on the crystal's structure and ground state.", "By the formula's charges, there are holes on its Ag or its anions, which r²SCAN may spread too far. So the real crystal may have moments or a gap, as most other salts with such holes do in our calculations."]}, "run_times": {"this_property": ["Our DFT code, r²SCAN single point (8 atoms, 1,024 k-points): 12 s on 4 vCPUs (AMD EPYC).", "Our DFT code, r²SCAN single point, 13 runs: from 17 s (8 atoms, 1,024 k-points) to 1.7 min (32 atoms, 256 k-points) on 16 vCPUs (AMD EPYC), summing to 12 min.", "phonopy, phonon spectrum and thermal properties from given force constants (8 atoms): 1 s on 4 vCPUs (AMD EPYC).", "phonopy, phonon density of states from given force constants (8 atoms): 2 s on 4 vCPUs (AMD EPYC).", "Together these used 3.1 vCPU-hours."]}}